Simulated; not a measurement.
{"property": "adsorption energy", "adsorbate": "CO", "adsorbate_name": "carbon monoxide", "adsorbate_formula": "CO", "surface": "TiN(111), with a full layer of O in the places of the next N", "series": ["Adsorption of light diatomic gases on TiN(111), with a full layer of O in the places of the next N, changing the molecule", "Adsorption of CO on TiN(111), changing how the surface is ended"], "definition": "The energy of the slab with one adsorbate, less those of the relaxed clean slab and the free adsorbate, so that a negative one means binding. It has no zero-point, thermal or spin–orbit term.", "method": "Plane-wave PAW DFT, with a dipole correction and Gaussian smearing of 0.2 eV, extrapolated to none. r²SCAN+rVV10 relaxed the slabs at a cutoff of 570 eV with a shifted 2×2 mesh, and their energies are single points with a shifted 3×3 mesh. rev-vdW-DF2 and vdW-DF2 each relaxed the lowest structure and its references again, with no search of its own (so a looser form may be lower in it) and with the slab scaled to its own lattice, at 510 eV (570 for vdW-DF2). The free adsorbate is in a box, at Γ with 0.01 eV of smearing. The DFT code's cutoffs are the middle of a smooth edge, and its single points have its search for lower electronic states. The slab's runs have no spin.", "slab": "The slab was cut from the bulk crystal, with 7 atomic layers, of which 4 are Ti. The lowest 3 are held at the bulk's places. A held layer of O covers its back. Its cell has 48 Ti, 36 N and 24 O, and one adsorbate on one side, which is 1.08 per nm².", "search": "The learned potential PET-MAD with D3 and another learned potential proposed poses from 208 starts and 24 further moves. DFT took a few steps in 10 trials, and went on to relax 4. The search was for the whole molecule, and didn't look for its reactions, whose products may lie much lower. Starts were put in contact, so a barrier may lie between the gas and a structure here.", "known_errors": "This sort of face wasn't checked against measurements. On others r²SCAN+rVV10 mostly bound small adsorbates too strongly, with mean errors of 23% for atoms, radicals and CO on bare metals, 31% for other molecules there and 41% on bare conducting compounds. Against the RPA on its own structures, on Cu, Ru, Mo and TiN, r²SCAN+rVV10 bound molecules more strongly by 0.42 eV on average (44%, in 38 cases), and atoms and radicals by 0.45 eV (12%, in 17). rev-vdW-DF2 did so by 21% and 13%. In 70 random cases, two searches that were at least as thorough as this one differed by over 0.05 eV in five (by up to 1.2 eV, or about 50%), and in a sixth only one of them found a minimum with the molecule whole. So a lower structure is missed in a few per cent or more. In 25 cases, 1.3 to 2 times the area moved the energy by 0.02 eV on average (1%), and 0.19 at most. On ten metallic faces two more held layers moved CO's and O's energies by 0.06 eV on average (2%), and by 0.13 at most.", "notes": ["The full, ordered layer is an idealised ending."], "adsorption_energy_eV": {"r²SCAN+rVV10": -0.13, "rev-vdW-DF2": -0.11, "vdW-DF2": -0.13}, "agreement": "The 3 functionals agree on the sign. They span 0.02 eV, or 15% of r²SCAN+rVV10's value.", "in_r²SCAN+rVV10": {"geometry": {"about": "A bond here is a distance within 0.4 Å of the sum of two covalent radii, or 0.3 Å with H.", "binding": "No atom of it is within bonding distance of the surface, and it has no ordinary hydrogen bond.", "pair_that_comes_nearest_to_a_bond_ang": {"adsorbate C to surface Ti": 3.78}, "height_of_its_lowest_C_over_the_outermost_O_ang": 2.76, "its_most_changed_bonds_free_and_adsorbed_ang": {"C–O": [[1.126, 1.126]]}, "largest_move_in_the_slab_but_for_H_ang": {"Ti": 0.01}, "shortest_distance_to_its_periodic_images_ang": 9.23}, "parts_of_the_energy_eV": {"straining_the_slab": 0.0, "straining_the_adsorbate": 0.0, "joining_the_two_in_those_shapes": -0.13}, "rVV10's_term_within_the_whole_eV": -0.1, "bader_charges_e": {"net_on_the_adsorbate's_atoms": 0.0}, "dipole_of_the_free_adsorbate_debye": 0.18, "work_function_clean_and_covered_eV": [5.64, 5.64], "d_band_centre_of_the_clean_site_from_the_fermi_level_eV": {"Ti": 0.7}, "vibrations": {"about": "Harmonic and unscaled. The slab is fixed. Modes against the surface are rough, and those under 100 cm⁻¹ aren't listed.", "free_per_cm": [2196], "adsorbed_per_cm": [2189], "change_of_zero_point_energy_on_adsorption_eV": 0.01}, "structure": {"about": "In Å, from the slab's nearest atom, with z along the outward normal.", "cell_ang": [[10.347, 0.0, 0.0], [-5.174, 8.961, 0.0], [0.0, 0.0, 26.0]], "adsorbate": ["C -1.33 -0.68 2.76", "O -0.79 -1.67 2.86"], "nearest_atoms_of_the_slab": ["O 0.00 0.00 0.00", "O -2.59 -1.50 0.00", "O 0.00 -2.99 0.00", "O -2.59 1.50 0.00", "Ti -1.72 0.01 -0.93", "Ti -1.72 -2.97 -0.92", "Ti 0.87 -1.48 -0.93", "O -2.59 -4.48 0.00", "O 2.59 -1.49 0.00", "O 0.00 2.99 0.00"]}}, "as_the_other_functionals_relaxed_it": {"rev-vdW-DF2": {"lattice_longer_by_percent": 0.1, "distance_from_its_C_to_Ti_ang": 3.88}, "vdW-DF2": {"lattice_longer_by_percent": 2.5, "distance_from_its_C_to_Ti_ang": 3.94, "note": "Relaxed again without the adsorbate, its slab ended 0.02 eV below its first form in this functional, and its energies count from that lower one."}}, "orbital_levels_from_the_vacuum_eV": {"about": "An empty level within 1.2 eV of the vacuum is left out.", "r²SCAN+rVV10": {"free_adsorbate": {"highest_filled": -9.43, "lowest_empty": -1.61}}}, "runs_below": "They are those on the slab with its adsorbate, and any that ran out of memory. The references' had like inputs, and are left out with their warnings. The first steps were stopped after six on purpose, which the DFT code can call a failure.", "run_times": ["relaxations with a learned potential, and not DFT (110 atoms): 15 s on one shared H100.", "search for poses with the learned potential PET-MAD-S 1.6.0 and D3 (110 atoms): 906 s on 16 vCPUs (AMD EPYC).", "r²SCAN+rVV10 first steps from several poses in the DFT code, 3 runs (110 atoms): 494 to 914 s each on 8 vCPUs (AMD EPYC).", "r²SCAN+rVV10 relaxation, 3 runs (110 atoms): 80 to 212 s each on 8 vCPUs (AMD EPYC).", "r²SCAN+rVV10 forces at displaced structures, for vibrations, in the DFT code (110 atoms): 774 s on 8 vCPUs (AMD EPYC).", "r²SCAN+rVV10 single point, 3 runs (110 atoms): 342 to 507 s each on 8 vCPUs (AMD EPYC).", "rev-vdW-DF2 relaxation (110 atoms): 230 s on 8 vCPUs (AMD EPYC).", "rev-vdW-DF2 single point (110 atoms): 119 s on 8 vCPUs (AMD EPYC).", "vdW-DF2 relaxation (110 atoms): 633 s on 8 vCPUs (AMD EPYC).", "vdW-DF2 single point (110 atoms): 162 s on 8 vCPUs (AMD EPYC)."]}